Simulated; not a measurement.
{"formula": "Ca2MgP2", "space_group": "Cmc2_1", "property": "lattice thermal conductivity", "of": {"temperature_K": 300}, "method": {"name": "the phonons' Boltzmann equation with three-phonon, four-phonon and isotope scattering, and wave-like tunnelling between branches, on forces from r²SCAN", "program": "The DFT code, phono3py 4.13 and FourPhonon 1.3, with our own scripts for the force constants", "known_error": "In our test of r²SCAN near 300 K on 44 crystals that are bonded in three dimensions, it lay typically 13% above single crystals' measured values and 50% above polycrystals', and one in ten was off by a factor of 2."}, "notes": ["Ca and Mg are ordered here on sites with like surroundings, over which a real sample may mix them at random. The conductivity is the ordered model's. Scattering by disorder is left out, so the disordered alloy's may be several times lower, above all where it mixes unlike masses.", "The conductivity is a mean over directions, for the perfect lattice as it is at 0 K, whether or not that survives to this temperature.", "The force constants were fitted to the forces in 142 randomly displaced supercells, with Born charges found by perturbation theory with r²SCAN.", "The strongest bonds set the cubic forces' share, which says little of a loosely held atom.", "The carriers' medians are weighted by the heat that each mode carries, and that of the free path needn't be the product of the other two. These medians follow whichever modes still carry the heat, so more scattering can raise them.", "Branches are counted from the lowest at each wavevector.", "The phonons' mesh has 810 wavevectors, and a listed mode's share of the heat is that of all its equivalent wavevectors together. The modes nearest Γ also stand for the longer waves that the mesh misses, so their shares, and those of the lowest frequencies, depend on the mesh.", "Tunnelling between branches is in the conductivity, and is left out of the shares of the heat and of the medians.", "An element's sites are numbered in the order in which the structure lists them.", "Wavevectors q are in the reciprocal axes of the conventional cell. After ≡ comes the shortest equivalent one.", "The remaining notes are on the crystal's structure and ground state.", "The gap in r²SCAN is typically 20 to 30% too narrow, by our tests."], "structure": {"cell": {"a": 4.175, "b": 15.83, "c": 7.132}, "sites": [["Ca", "4a", 0, 0.0371, 0], ["Ca", "4a", 0, 0.2021, 0.3394], ["Mg", "4a", 0, 0.4029, 0.1541], ["P", "4a", 0, 0.1757, 0.7454], ["P", "4a", 0, 0.44, 0.7952]], "relaxed_in": "r²SCAN", "starting_structure": "a calculated one, made by putting other elements into a structure from the Materials Project or the Crystallography Open Database and relaxing it with the learned potential PET-OMat"}, "values": {"conductivity_W_per_m_K": 3.9, "conductivity_by_axis_W_per_m_K": {"a": 4.8, "b": 3.0, "c": 3.8}, "isotopically_pure_conductivity_W_per_m_K": 3.9, "conductivity_in_100_nm_grains_W_per_m_K": 2.7, "conductivity_by_axis_within_one_100_nm_grain_W_per_m_K": {"a": 3.5, "b": 1.9, "c": 2.7}, "frequency_below_which_heat_is_carried_in_100_nm_grains_cm-1": {"50%": 82, "90%": 218}, "percent_of_heat_by_the_lowest_three_branches_in_100_nm_grains": 66, "lattice_thermal_diffusivity_mm2_per_s": 2.4, "isochoric_heat_capacity_MJ_per_m3_K": 1.6, "heat_carriers": {"median_free_path_nm": 31, "median_speed_km_per_s": 3.4, "median_lifetime_ps": 7.6, "percent_of_heat_capacity_that_carries_half_the_heat": 0.87}, "frequency_below_which_heat_is_carried_cm-1": {"50%": 64, "90%": 189}, "percent_of_heat_by_frequency_cm-1": {"0 to 25": 6, "25 to 50": 28, "50 to 75": 26, "75 to 100": 12, "100 to 125": 7, "125 to 150": 5, "150 to 175": 4, "175 to 200": 3, "200 to 225": 2, "225 to 250": 2, "over 250": 4}, "percent_of_heat_by_branch": {"1": 27, "2": 23, "3": 26, "4": 2, "5": 2, "6": 2, "7 to 30": 18}, "modes_that_carry_the_most_heat": [{"branch": 3, "at": "q = (1/15, 0, 0)", "equivalent_wavevectors": 2, "frequency_cm-1": 38, "speed_km_per_s": 7.0, "lifetime_ps": 35, "percent_of_heat": 3.2}, {"branch": 3, "at": "q = (0, 0, 1/9)", "equivalent_wavevectors": 2, "frequency_cm-1": 28, "speed_km_per_s": 5.2, "lifetime_ps": 53, "percent_of_heat": 2.7}, {"branch": 3, "at": "q = (0, 1/3, 1/9)", "equivalent_wavevectors": 4, "frequency_cm-1": 55, "speed_km_per_s": 6.0, "lifetime_ps": 18, "percent_of_heat": 2.6}, {"branch": 1, "at": "q = (1/15, 0, 1/9)", "equivalent_wavevectors": 4, "frequency_cm-1": 26, "speed_km_per_s": 3.4, "lifetime_ps": 66, "percent_of_heat": 2.5}, {"branch": 2, "at": "q = (1/15, 1/3, 1/9)", "equivalent_wavevectors": 8, "frequency_cm-1": 40, "speed_km_per_s": 3.8, "lifetime_ps": 23, "percent_of_heat": 2.4}, {"branch": 3, "at": "q = (1/15, 0, 1/9)", "equivalent_wavevectors": 4, "frequency_cm-1": 50, "speed_km_per_s": 6.7, "lifetime_ps": 14, "percent_of_heat": 2.2}, {"branch": 1, "at": "q = (0, 0, 1/9)", "equivalent_wavevectors": 2, "frequency_cm-1": 20, "speed_km_per_s": 3.7, "lifetime_ps": 83, "percent_of_heat": 2.1}, {"branch": 1, "at": "q = (0, 1/3, 0)", "equivalent_wavevectors": 2, "frequency_cm-1": 27, "speed_km_per_s": 3.7, "lifetime_ps": 55, "percent_of_heat": 2.1}], "heat_capacity_weighted_anharmonic_linewidth_percent_of_frequency": 1.4, "cubic_forces_at_classical_thermal_displacements_percent_of_harmonic": 16, "four_phonon_percent_of_heat_carrying_phonons_scattering": 4, "tunnelling_percent_of_conductivity": 5}, "ground_state": {"method": "r²SCAN", "program": "dft", "energy_above_hull_meV_per_atom": 0, "magnetic_order": "none"}, "notes_on_the_results": {"notes": ["The conductivity would be 4% higher without four-phonon scattering, and 1% lower in the relaxation-time approximation.", "Our own correction for the longest sound waves, which phono3py's mesh samples poorly, gives 13% of the conductivity.", "The grains' walls are taken to scatter every phonon. The conductivity in grains includes 0.21 W/(m K) of tunnelling, which was calculated again with the walls' scattering added to the modes' widths. The values by axis within one grain include tunnelling.", "Tunnelling isn't calculated again for the mean values without four-phonon scattering and with one isotope of each element, but is held at 0.21 W/(m K).", "By the fitted force constants, the lowest optical mode at Γ is 127 cm⁻¹, with 57% of its kinetic energy on Ca (57% on Ca2), 29% on P (15% on P1 and 14% on P2) and 14% on Mg; and the lowest mode of the waves that double the cell, at q = (1, 0, 1/2) ≡ (0, 1, 1/2), is 61 cm⁻¹, with 58% of its kinetic energy on Ca (40% on Ca2 and 18% on Ca1), 31% on P (22% on P1) and 12% on Mg. A mode can be low because its atoms are heavy, so these shares needn't show which atom is held most loosely.", "A separate calculation of its harmonic spectrum, by frozen waves, found no imaginary mode at its own wavevectors."]}, "run_times": {"this_property": ["Drawing of randomly displaced supercells: 1 s on 4 vCPUs (AMD EPYC).", "r²SCAN single point, 96 runs: from 9 s (40 atoms, 2×2×2 k-mesh) to 34 s (50 atoms, 3×3×3 k-mesh) on 16 vCPUs (AMD EPYC), summing to 21 min.", "r²SCAN single point, 50 runs: from 13 s (30 atoms, 2×2×2 k-mesh) to 28 s (50 atoms, 4 k-points) on 4 vCPUs (AMD EPYC), summing to 15 min.", "r²SCAN DFPT permittivity and Born charges with their ground state (10 atoms, 60 k-points, further k-points of its own for the field's response): 22 s on 16 vCPUs (AMD EPYC).", "phono3py and FourPhonon, phonon Boltzmann transport with three-phonon scattering and randomly sampled four-phonon processes, after a fit of force constants to given forces (10 atoms, 810 three-phonon q-points): 4.6 min on 16 vCPUs (AMD EPYC).", "Together these used 7.8 vCPU-hours."]}}